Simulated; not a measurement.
{"formula": "Li3Mn2Br8", "space_group": "C2/m", "property": "relaxed structure and formation energy", "method": {"name": "r²SCAN+U+rVV10 (U = 1.7 eV on Mn)", "program": "dft", "known_error": "On oxides and halides with a U in our tests, it missed measured formation enthalpies by 0.03 eV per atom and volumes by 2% on average. Its competing phases and elements may have used any of our builds. Put on one zero, their energies agreed within 0.13 meV per atom in nine of ten, but about one magnetic run in fifty ended in another state."}, "notes": ["A learned potential took the relaxation's first steps, and DFT finished it. No distortion of lower symmetry was looked for, except any that an order of spins or orbitals brings, so the crystal may be unstable against one.", "The hull is built from a list of measured and predicted phases of these elements, in the same method. Most of those were relaxed by a learned potential and then loosely by DFT, which in a few left the potential's cell as it was.", "The energies of the metals with a U, and of O₂, F₂ and Cl₂, each have a shift that is fitted to measured formation enthalpies.", "The states at the Fermi level are averaged over about 0.1 eV.", "A label such as Li1 counts that element's sites, in the structure's order.", "The formation energy is relative to bcc Li, Mn's fitted energy and solid Br₂.", "Our list of phases has no other structure of this formula, so none was compared.", "r²SCAN+U+rVV10 can choose the wrong magnetic order, or give one to a crystal that really has none."], "caution": "Some of these results are doubtful; see the notes after them.", "values": {"formation_energy_eV_per_atom": -1.274, "energy_above_hull_meV_per_atom": 109, "band_gap_eV": 0.0, "states_at_fermi_level_per_eV_per_atom": 0.56, "unenhanced_sommerfeld_coefficient_mJ_per_K2_per_mol_of_atoms": 1.32, "density_g_per_cm3": 3.74, "volume_Å3_per_atom": 26.26, "magnetic_order": "ferromagnetic", "kind_of_order_is_decided_in_this_method": true, "net_moment_μB_per_formula_unit": 9.0, "dimensions_of_bonding": 3, "is_polar": false, "nearest_neighbours_Å": {"Mn–Br": 2.44, "Li–Br": 2.69}, "neighbours": {"Li1": "6 Br (4 at 2.72 and 2 at 2.78 Å) [LiBr₆ octahedron]", "Li2": "6 Br (2 at 2.69, 2 at 2.72 and 2 at 2.77 Å) [LiBr₆ octahedron, angles 86 to 95°]", "Mn": "4 Br (1 at 2.44, 2 at 2.47 and 1 at 2.51 Å) [MnBr₄ tetrahedron, angles 101 to 118°]", "Br1": "1 Mn at 2.51 Å and 3 Li (2 at 2.77 and 1 at 2.78 Å)", "Br2": "1 Mn at 2.44 Å and 2 Li at 2.69 Å", "Br3": "1 Mn at 2.47 Å and 2 Li at 2.72 Å"}, "shortest_distances_of_other_pairs_Å": {"Li–Mn": 3.5, "Li–Li": 3.87}, "lowest_mixture_of_other_formulas": [{"formula": "Li2MnBr4", "space_group": "Cmmm", "share_of_atoms": 0.808, "formation_energy_eV_per_atom": -1.532, "structure_is_from": "the Materials Project"}, {"formula": "MnBr2", "space_group": "P-3m1", "share_of_atoms": 0.115, "formation_energy_eV_per_atom": -1.259, "structure_is_from": "the Materials Project"}, {"formula": "Br2", "share_of_atoms": 0.077}], "energy_above_that_mixture_meV_per_atom": 109}, "structure": {"cell": {"a": 13.131, "b": 7.767, "c": 6.696, "beta": 89.45}, "sites": [["Li", "2a", 0, 0, 0], ["Li", "4h", 0, 0.2492, 0.5], ["Mn", "4i", 0.2077, 0, 0.3236], ["Br", "4i", 0.1252, 0, 0.6626], ["Br", "4i", 0.3937, 0, 0.3193], ["Br", "8j", 0.1198, 0.245, 0.1665]], "relaxed_in": "r²SCAN+U+rVV10 (U = 1.7 eV on Mn)", "before_relaxation": {"source": "a calculated one from the Alexandria database", "space_group": "C2/m", "cell": {"a": 13.047, "b": 8.226, "c": 7.087, "beta": 91.48}, "sites": [["Li", "2a", 0, 0, 0], ["Li", "4h", 0, 0.2452, 0.5], ["Mn", "4i", 0.2018, 0, 0.334], ["Br", "4i", 0.1286, 0, 0.6514], ["Br", "4i", 0.3875, 0, 0.3327], ["Br", "8j", 0.115, 0.2281, 0.1788]]}}, "notes_on_the_results": {"notes": ["Through its 6 Br, each Li shares edges with 4 Li and 2 Mn, and corners with 2 Mn. Through its 4 Br, Mn shares edges with 3 Li, and corners with 3 Li.", "Occupations of the d shells' natural orbitals, out of 1 for each spin, with U = 1.7 eV on Mn: Mn, majority 1.00 × 2, 0.99, 0.97, 0.95 and minority 0.10, 0.09 × 2, 0.04 × 2.", "The electrons with a U may settle in several states, and this is the lowest that a search found in this cell.", "The crystal comes out as a metal with its U, which suits insulators: a U favours moments, and an order of charges or orbitals that would open a gap can be missed."]}, "run_times": {"relaxation_and_ground_state": ["The learned potential PET-OMat, first guess at the structure, which DFT may not use (13 atoms): 13 s on 4 vCPUs (AMD EPYC).", "r²SCAN+U+rVV10 single point, 4 runs (13 atoms, spin-polarised): from 14 s (18 k-points, light settings) to 27 s (30 k-points) on 4 vCPUs (Intel Xeon), summing to 78 s.", "r²SCAN+U+rVV10 single point, 16 runs (spin-polarised): from 7 s (13 atoms, 50 k-points, light settings) to 52 s (26 atoms, 128 k-points) on 16 vCPUs, summing to 4.0 min.", "r²SCAN+U+rVV10 search for the lowest filling of the orbitals, 2 runs (13 atoms, 9 k-points, spin-polarised, light settings): 29 to 37 s each on 4 vCPUs (Intel Xeon).", "r²SCAN+U+rVV10 relaxation, 2 runs (spin-polarised): 28 s (13 atoms, 135 k-points, 7 steps) and 59 s (26 atoms, 75 k-points, 5 steps) on 16 vCPUs (Intel Xeon).", "r²SCAN+U+rVV10 single point with band energies, 2 runs (13 atoms, 256 k-points, spin-polarised): 36 s (bands at 44 k-points) and 48 s (bands at 191 k-points) on 16 vCPUs (Intel Xeon).", "Together these used 2.0 vCPU-hours."]}}